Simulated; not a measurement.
{"formula": "K4(O2)6Cl", "space_group": "Im-3", "property": "orbital make-up of the electronic states", "method": {"name": "r²SCAN, with Löwdin's projections of the states", "program": "our DFT code", "known_error": "In our tests on 61 crystals, our DFT code and VASP agreed within 0.05 eV on a centre and 1 point on a share nine times in ten, but another choice of orbitals often changes a share by 10 to 60% of itself, and typically moves a centre by 0.1 eV, or by 0.3 for an early metal's d and 0.7 for a metal's p."}, "notes": ["Our DFT code projects the states on free atoms' orbitals, made orthogonal by Löwdin's method, and our own script averages over energy, so counts and shares are approximate.", "A shell's centre is the mean energy of the middle 80% of its filled states, over all its element's atoms, and its marks are the means around their 10% and 90% points. Its count includes its share of the bonds, so a formally empty shell has one too.", "What a shell has below the lowest energy that is counted, as in the 2s bands of N, O and F, is left out, so its count can be short.", "Energies are from the valence-band top, and states are counted down to −12 eV, or −17 for K 3p. A shell may have gaps between its marks, so its centre is a mean and needn't be a level. Weight in a distant band can pull a mark far out, and the centre too.", "The shares of the highest filled and the lowest empty state are means over any states that are degenerate with them. Those within 0.3 eV can differ, since a flatter band nearby can outweigh that state.", "The rest of the states lies in shells that aren't named, such as most elements' outer s, or in no orbital, as between the atoms. Most metals' empty p shells aren't projected on, so their neighbours' counts and shares take in part of that weight.", "The remaining notes are on the crystal's structure and ground state.", "r²SCAN can choose the wrong magnetic order, or give one to a crystal that really has none."], "caution": "The crystal's structure or ground state is in some doubt; see the notes after the results.", "structure": {"cell": {"a": 8.357}, "sites": [["K", "8c", 0.25, 0.25, 0.25], ["Cl", "2a", 0, 0, 0], ["O", "24g", 0, 0.1216, 0.4246]], "relaxed_in": "r²SCAN", "starting_structure": "a calculated one from the Alexandria database"}, "values": {"filled_shells": {"K 3p": {"electrons_per_atom": 6.0, "centre_eV": -13.06, "lower_mark_eV": -13.2, "upper_mark_eV": -12.9}, "Cl 3p": {"electrons_per_atom": 5.8, "centre_eV": -1.66, "lower_mark_eV": -1.8, "upper_mark_eV": -1.6}, "O 2p": {"electrons_per_atom": 4.0, "centre_eV": -5.14, "lower_mark_eV": -8.3, "upper_mark_eV": -0.7}}, "shares_within_0.3_eV_of_the_valence_band_top_percent": {"O 2p": 97, "the rest": 3}, "shares_within_0.3_eV_of_the_conduction_band_bottom_percent": {"O 2p": 98, "the rest": 2}, "shares_of_the_highest_filled_state_percent": {"O 2p": 98, "the rest": 2}, "shares_of_the_lowest_empty_state_percent": {"O 2p": 97, "the rest": 3}, "other_spins_edge_below_the_valence_band_top_eV": 0.01, "other_spins_edge_above_the_conduction_band_bottom_eV": 0.09, "top_and_bottom_have_opposite_spins": false}, "ground_state": {"method": "r²SCAN", "program": "our DFT code", "energy_above_hull_meV_per_atom": 51, "magnetic_order": "ferrimagnetic", "kind_of_order_is_decided_in_this_method": false}, "notes_on_the_results": {"notes": ["The highest energy at which K 3p holds most of the states is −12.72 eV, and the next band begins 4.00 eV above that.", "The remaining notes are on the crystal's structure and ground state.", "The magnetic order is undecided, since the lowest states are too close to rank with confidence.", "The gap depends on the order: in r²SCAN and on the same k-points, another state, with opposed spins and no net moment, has a gap that is 0.31 eV wider.", "Where a spin is spread over several atoms, as here, the gap in r²SCAN was typically about half of HSE06's in our tests."]}, "run_times": {"this_property": ["Our DFT code, r²SCAN single point with density of states (17 atoms, 5×5×5 k-mesh, 10×10×10 k-mesh for the density of states, spin-polarised): 99 s on 16 vCPUs (Intel Xeon)."]}}